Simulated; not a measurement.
{"formula": "Cu2SiTe2Se", "space_group": "Cmc2_1", "property": "dielectric response", "method": {"name": "r²SCAN perturbation theory, at 0 K", "program": "dft", "known_error": "In our tests against measurements, in r²SCAN, electronic permittivities over 5, in transition metals' compounds, were typically 16% too high (12 crystals), and static ones under 20 in those compounds were 13% off (10, mostly measured at room temperature)."}, "notes": ["In our tests on crystals that have gaps under 1.5 eV and no Pb or Bi, the electronic permittivity was up to 40% off.", "Our six compounds of Cu had electronic permittivities 15 to 38% too high.", "The indices and the reflectance, at normal incidence, hold well below the gap and above the vibrations, and the polarisability is by Clausius and Mossotti's relation. A single permittivity is a mean over directions, and the single index and the reflectance follow from the mean electronic permittivity. The principal indices are listed lowest first, and the birefringence is their spread.", "Tensors have x along a and y in the plane of a and b, and a Born tensor is that of the atom at its site's listed position, with a row for each direction of the field.", "The listed frequencies are harmonic, at Γ and transverse, with each degenerate set given once. Stability away from Γ wasn't calculated.", "The static permittivity is for a cell that keeps its shape, so it leaves out any part from a piezoelectric strain.", "The values leave out spin–orbit coupling.", "The remaining notes are on the crystal's structure and ground state.", "r²SCAN puts Cu's and Ag's filled d levels too high, so such a compound's gap is typically 0.6 to 1.1 eV too narrow, and can close."], "caution": "Some of these results are doubtful; see the notes after them.", "values": {"static_permittivity": 14.4, "electronic_permittivity": 12.6, "ionic_permittivity": 1.84, "refractive_index": 3.55, "principal_refractive_indices": [3.401, 3.459, 3.777], "birefringence": 0.377, "reflectance_below_the_gap": 0.314, "electronic_polarisability_Å3_per_formula_unit": 27.5, "static_permittivity_tensor": [[13.1, 0, 0], [0, 13.2, 0], [0, 0, 17.1]], "electronic_permittivity_tensor": [[12.0, 0, 0], [0, 11.6, 0], [0, 0, 14.3]], "born_charges_e": [{"site": "Cu", "mean": 0.7, "tensor": [[0.67, 0, -0.07], [0.25, 0.66, -0.01], [-0.28, 0.22, 0.77]]}, {"site": "Si", "mean": 2.77, "tensor": [[2.64, 0, 0], [0, 2.55, 0.68], [0, -0.37, 3.12]]}, {"site": "Te", "mean": -1.13, "tensor": [[-1.5, 0.16, 0.3], [0.32, -0.89, -0.2], [0.12, -0.04, -1.0]]}, {"site": "Se", "mean": -1.91, "tensor": [[-0.98, 0, 0], [0, -2.09, -1.58], [0, -1.6, -2.67]]}], "infrared_active_frequencies_cm-1": [49, 67, 79, 85, 90, 93, 112, 126, 144, 145, 145, 152, 161, 164, 169, 173, 175, 178, 179, 184, 268, 302, 341, 351, 360], "permittivity_that_each_adds": [0.04, 0.0, 0.01, 0.0, 0.0, 0.02, 0.03, 0.01, 0.01, 0.02, 0.05, 0.01, 0.04, 0.03, 0.11, 0.05, 0.02, 0.0, 0.05, 0.05, 0.72, 0.1, 0.02, 0.22, 0.25], "other_optical_frequencies_cm-1": [44, 65, 83, 126, 147, 170, 186, 364], "highest_polar_longitudinal_frequency_cm-1": 371}, "structure": {"cell": {"a": 12.328, "b": 7.022, "c": 6.695}, "sites": [["Cu", "8b", 0.1559, 0.1746, 0], ["Si", "4a", 0, 0.3454, 0.4967], ["Te", "8b", 0.1651, 0.1727, 0.3803], ["Se", "4a", 0, 0.34, 0.8654]], "relaxed_in": "r²SCAN", "starting_structure": "a calculated one from the Alexandria database"}, "ground_state": {"method": "r²SCAN", "program": "dft", "energy_above_hull_meV_per_atom": 65, "magnetic_order": "none"}, "notes_on_the_results": {"notes": ["The k-mesh may be coarse for the vibrations. It wasn't refined further, since a small error in their forces would change the static permittivity by under 4%.", "The least direct gap is only 0.65 eV in r²SCAN, whose gaps are usually too narrow, so the electronic permittivity and the figures that grow with it may be too large. In our tests r²SCAN's ε∞ was 7% above measurement in GaAs, but 29% in Cu₂O, whose band edge has d states.", "Of the 1.84 that the ions add to the mean permittivity, 0.72 comes from the vibration at 268 cm⁻¹ (kinetic energy 75% Si and 24% Se), 0.25 from that at 360 cm⁻¹ (88% Si and 12% Te) and 0.22 from that at 351 cm⁻¹ (85% Si and 13% Se). The lowest vibration that adds 0.1 or more is at 169 cm⁻¹ (48% Te and 43% Cu), and adds 0.11. The polar vibrations' mean frequency, weighted by what each adds and taken over inverse squares, is 229 cm⁻¹. That leaves out those under 112 cm⁻¹, which together add only 0.07.", "The lowest optical vibration's kinetic energy is 46% Te, 37% Cu and 14% Se, and the highest one's 89% Si and 11% Te."]}, "run_times": {"this_property": ["r²SCAN DFPT Γ-point phonons, permittivity and Born charges with their ground state (12 atoms, 128 k-points, further k-points of its own for the field's response): 2.9 min on 16 vCPUs (AMD EPYC)."]}}